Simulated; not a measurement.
{"formula": "CoSi2", "space_group": "Fm-3m", "property": "relaxed structure and ground state", "method": {"name": "r²SCAN0", "program": "dft", "in_general": "The crystal is relaxed with density functional theory in a plane-wave PAW code, using r²SCAN0, a hybrid of r²SCAN with a quarter of exact exchange, with spin. DFT starts from a learned potential's guess (PET-MAD or PET-OMat) where that lies near the starting structure, and from the starting structure too where the guess goes far. A few collinear magnetic orders are tried wherever a moment survives, and the relaxation keeps the starting symmetry unless such an order lowers it. All this is at 0 K, for perfectly ordered crystals, without zero-point energy, spin–orbit coupling, a Hubbard U or long-range dispersion forces. Here r²SCAN relaxes each crystal first and searches its magnetic orders. r²SCAN0 then relaxes it again on a coarser k-mesh, and its energy is corrected to the usual mesh by the change that r²SCAN shows between the two. In HSE06, where we tested it, that leaves an error of about 2 meV per atom in an insulator, and up to 20 in a metal. Where both functionals give a crystal no moments and a gap of over 0.15 eV, and r²SCAN shows that the coarser mesh displaces its structure, that is corrected in the same way.", "caveats": ["The hcp Co that was compared keeps the crystal's symmetry. In our tests in HSE06, a state of its d orbitals with lower symmetry lay up to 0.11 eV per atom below that, though still above fcc Co."]}, "notes": ["r²SCAN0 began from r²SCAN's result, and ran on a coarser k-mesh. Its energy is corrected to the usual mesh by the change that r²SCAN shows between the two, which in a metal leaves it uncertain by 5 to 20 meV per atom.", "The hcp Co that was compared keeps the crystal's symmetry. In our tests in HSE06, a state of its d orbitals with lower symmetry lay up to 0.11 eV per atom below that, though still above fcc Co."], "values": {"volume_Å3_per_atom": 12.18, "density_g_per_cm3": 5.23, "formation_energy_eV_per_atom": -0.183, "band_gap_eV": 0.0, "magnetic_order": "none"}, "structure": {"cell": {"a": 5.268}, "sites": [["Co", "4a", 0, 0, 0], ["Si", "8c", 0.25, 0.25, 0.25]], "relaxed_in": "r²SCAN0", "starting_structure": "a measured one from the Crystallography Open Database", "before_relaxation": {"space_group": "Fm-3m", "cell": {"a": 5.365}, "sites": [["Co", "4a", 0, 0, 0], ["Si", "8c", 0.25, 0.25, 0.25]]}}, "measured": ["Measured at an unlisted temperature: a = 5.365 Å (Comptes Rendus Hebdomadaires des Seances de l'Academie des Sciences 231, 626, 1950; COD 1008148). The relaxed volume is 5.3% smaller."], "notes_on_the_results": {"notes": ["Relaxed CoSi₂: space group Fm-3m, 3 atoms in the primitive cell, 12.18 Å³ per atom, 5.23 g/cm³", "Neighbours: Co has 8 Si at 2.28 Å [cube]. Si has 4 Co at 2.28 Å and 6 Si at 2.63 Å. The shortest Co–Co distance is 3.72 Å.", "Formation energy: −0.183 eV per atom, from hcp Co (space group P6_3/mmc, antiferromagnetic in the lowest state that our search found in r²SCAN0, unlike the real metal) and Si (space group Fd-3m).", "Magnetism: no moments. No lower state with moments came from a search in r²SCAN, or from a start with high spins in r²SCAN0.", "r²SCAN had relaxed the crystal to 12.51 Å³ per atom.", "Band gap (r²SCAN0): none, so it is a metal."]}, "run_times": {"this_calculation": ["r²SCAN single point, 6 runs (3 atoms): from 1 s (8×8×8 k-mesh) to 8 s (6×6×6 k-mesh, spin-polarised) on 4 vCPUs, summing to 25 s.", "r²SCAN relaxation, 2 runs (3 atoms): 9 s (18×18×18 k-mesh, 3 steps) and 13 s (1,024 k-points, 4 steps) on 4 vCPUs.", "r²SCAN0 single point, 3 runs (3 atoms, 8×8×8 k-mesh): from 23 s to 26 s (spin-polarised) on 16 vCPUs, summing to 74 s.", "r²SCAN0 relaxation (3 atoms, 8×8×8 k-mesh, 5 steps): 2.2 min on 16 vCPUs (Intel Xeon).", "Together these used 58 vCPU-minutes."]}}